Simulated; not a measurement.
{"material": "amorphous Sb₁₈Se₈₂", "family": "infrared chalcogenide glasses", "design": {"base": "Se", "second": "Sb", "second_percent": 18, "third": null, "third_percent": 0, "fourth": null, "fourth_percent": 0}, "nominal_atomic_percent": {"Sb": 18.0, "Se": 82.0}, "method": "One cell of this glass. A learned potential (a NEP) made a melt of about 100 atoms at 1400 K. The DFT code then cooled it on r²SCAN+rVV10's own forces, from 1200 to 300 K at 14 K/ps under 0.3 GPa, at Γ, with large-core PAW datasets, a cutoff of 300 eV, a smearing of 0.15 eV, steps of 10 fs and a loose convergence of the electrons. It then relaxed the atoms and the volume at 0 K, with its usual datasets. One cell's values scatter about the glass's. The load was chosen to bring six trial glasses near their measured densities when a learned potential cooled them. So fast a quench leaves more disorder than a real glass has, and the composition may really crystallise or unmix. The DFT code calculated the cells in r²SCAN+rVV10 at Γ, without spin. A cell counts as relaxed if no force is over 0.15 eV/Å. A learned potential proposes how the ions follow a strain or a field, and directions in which it slides are pinned. That can leave one cell's modulus a fifth too high. The moduli are Voigt's averages, an upper bound. Neighbours are counted within 0.4 Å of the sum of their covalent radii but not across four-membered rings, and their means are over the atoms. The mean bond length averages each kind of bond's median. The formation energy is from the elements' crystals, in the same build and at the same cutoff but on their own k-meshes, with no correction. The electrons' responses are plain r²SCAN's. ε∞ and the Born charges are by perturbation theory, on a shifted 2×2×2 mesh. The spectrum is the DFT code's, of independent electrons on a 2×2×2 mesh, with the empty bands raised by HSE06's shift. Tauc's line is fitted where α is 100,000 to 400,000 per cm. The index is at 1550 nm, from that spectrum alone. The index leaves out the defects' absorption, below the Tauc gap or under 0.25 eV in r²SCAN. From that cut up to the foot of the range of Tauc's fit, or to 0.2 eV above the cut if that is higher, ε₂ is capped by a curve of Tauc's form, (1 − cut/E)², which is scaled to meet the spectrum there, so that ε₂ falls to zero with no step. That shape is a choice. The cut, and the share of ε₂ that the cap keeps, are the whole glass's. A nearly gapless cell's index can be a fifth from the others'.", "check_against_measurements": "None of these values has been checked against measurements.", "atoms_in_the_cell": {"Sb": 18, "Se": 82}, "density_g_per_cm3": 4.599, "youngs_modulus_gpa": null, "mean_coordination": 2.24, "mean_bond_length_angstrom": 2.5, "formation_energy_ev_per_atom": -0.025, "static_dielectric_constant": 13.677, "refractive_index": 2.833, "tauc_gap_ev": 1.443, "bulk_modulus_gpa": null, "shear_modulus_gpa": null, "electronic_dielectric_constant": 8.186, "hse06_gap_between_levels_at_gamma_ev": 1.512, "failures": [], "structure_relaxed_by_dft": {"cubic_cell_side_angstrom": 14.627, "positions_angstrom": {"Sb": [[4.165, 13.959, 8.775], [10.479, 4.657, 10.179], [9.919, 12.478, 5.071], [10.238, 14.194, 7.95], [12.314, 0.943, 11.303], [3.57, 5.486, 1.81], [7.204, 5.067, 3.941], [8.164, 3.244, 7.398], [1.254, 12.732, 2.178], [4.206, 9.5, 10.299], [9.09, 2.46, 13.024], [12.564, 4.39, 13.424], [11.274, 11.308, 1.607], [12.619, 14.277, 2.981], [8.861, 8.344, 1.213], [1.973, 4.83, 8.593], [6.017, 13.95, 5.122], [0.599, 0.778, 13.013]], "Se": [[12.539, 6.685, 8.465], [12.7, 11.804, 3.843], [12.248, 8.761, 7.45], [0.228, 12.949, 11.96], [7.685, 5.549, 6.427], [10.572, 13.479, 11.464], [10.126, 9.525, 3.165], [10.365, 4.272, 1.661], [5.856, 8.882, 6.463], [10.525, 0.373, 5.459], [12.745, 0.697, 8.535], [0.727, 1.83, 4.754], [0.715, 3.056, 1.561], [5.244, 0.957, 6.942], [5.647, 2.259, 2.743], [6.173, 12.284, 9.29], [9.642, 5.916, 3.181], [1.087, 9.805, 6.429], [6.55, 8.138, 2.478], [5.478, 11.501, 11.425], [4.115, 4.093, 5.41], [3.264, 8.94, 12.69], [8.797, 8.235, 8.351], [1.956, 7.402, 9.155], [4.431, 4.874, 7.565], [7.722, 12.761, 6.651], [14.304, 13.517, 8.59], [2.964, 0.254, 13.986], [13.765, 8.772, 5.641], [1.854, 0.109, 5.859], [11.12, 11.881, 7.353], [11.857, 3.089, 3.03], [7.397, 11.801, 2.027], [8.678, 10.112, 9.884], [14.107, 9.253, 11.183], [3.745, 2.462, 10.964], [11.468, 1.942, 13.981], [10.875, 3.474, 7.121], [3.68, 6.188, 4.267], [4.092, 12.224, 5.615], [0.083, 13.211, 6.32], [6.072, 1.017, 13.806], [10.074, 5.38, 12.638], [11.373, 5.673, 6.591], [8.267, 9.135, 6.327], [11.759, 11.696, 12.356], [12.749, 7.581, 12.231], [3.189, 5.243, 12.496], [12.319, 8.518, 14.353], [4.998, 10.203, 4.774], [7.087, 8.238, 12.826], [10.271, 13.735, 1.982], [4.877, 5.877, 10.952], [0.42, 7.982, 2.478], [12.397, 10.548, 10.342], [7.702, 2.484, 3.872], [9.125, 8.846, 11.754], [1.627, 1.536, 10.692], [8.527, 10.83, 0.146], [6.803, 5.966, 12.269], [2.7, 0.254, 1.68], [1.79, 7.182, 12.364], [13.874, 4.305, 2.916], [2.511, 12.532, 11.442], [6.127, 2.928, 0.53], [0.726, 5.173, 6.374], [0.74, 3.803, 13.952], [14.298, 3.083, 6.451], [2.201, 11.085, 9.582], [2.572, 8.071, 6.926], [2.165, 11.325, 0.248], [8.247, 0.079, 13.665], [13.287, 6.996, 1.272], [13.206, 3.876, 10.982], [5.793, 6.569, 0.86], [5.411, 12.641, 1.279], [7.799, 4.338, 9.681], [2.451, 7.809, 1.323], [9.974, 1.986, 10.527], [13.848, 13.513, 0.756], [4.021, 10.652, 1.503], [5.275, 0.661, 10.69]]}}, "notes_on_the_results": {"why_null": "Values of youngs_modulus_gpa, bulk_modulus_gpa and shear_modulus_gpa that aren't known to be sound are left out."}, "run_times": ["melt and quench on a learned NEP in LAMMPS, and an anneal on PET-MAD-S 1.6, of which only 4 hot melts are used here, 6 runs (100 atoms): 727 to 842 s each on 4 vCPUs (Intel Xeon).", "r²SCAN+rVV10 dynamics in the DFT code, for one of a quench's four stages, 16 runs (100 atoms): 172 to 290 s each on one H100.", "r²SCAN+rVV10 relaxation, 4 runs (100 atoms): 373 to 1,116 s each on 8 vCPUs (Intel Xeon).", "r²SCAN optical spectrum and HSE06 levels in the DFT code, 4 runs (100 atoms): 121 to 778 s each on 16 vCPUs (AMD EPYC, Intel Xeon).", "r²SCAN+rVV10 elastic constants in the DFT code, with the ions' moves proposed by the learned potential PET-MAD-S 1.6, 4 runs (100 atoms): 208 to 418 s each on 16 vCPUs (AMD EPYC, Intel Xeon).", "r²SCAN response to a field in the DFT code, 4 runs (100 atoms): 21 to 31 s each on one H100.", "r²SCAN+rVV10 force constants in the DFT code, along moves proposed by the learned potential PET-MAD-S 1.6, 4 runs (100 atoms): 139 to 266 s each on 16 vCPUs (AMD EPYC)."]}